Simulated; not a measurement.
{"formula": "Li2PdBr6", "space_group": "P-31m", "property": "band gap", "method": {"name": "HSE06, without phonons or spin–orbit coupling, but for the values that name the coupling", "program": "dft", "known_error": "In our tests on nine compounds of Pd, Pt or Ir without moments, none an oxide, fluoride or chloride, HSE06 missed the measured gap by 0.3 eV on average, either way."}, "structure": {"cell": {"a": 6.479, "c": 6.248}, "sites": [["Li", "2c", "1/3", "2/3", 0], ["Pd", "1a", 0, 0, 0], ["Br", "6k", 0.3119, 0, 0.2327]], "relaxed_in": "r²SCAN+rVV10", "starting_structure": "a calculated one, made by putting other elements into a structure from the Materials Project or the Crystallography Open Database and relaxing it with the learned potential PET-OMat"}, "values": {"band_gap_eV": 2.01, "gap_type": "indirect", "valence_top_at": "Γ", "conduction_bottom_at": "L", "least_direct_gap_eV": 2.14, "least_direct_gap_at": "Γ", "band_gap_with_spin_orbit_eV": 1.91}, "ground_state": {"method": "r²SCAN+rVV10", "program": "dft", "energy_above_hull_meV_per_atom": 0, "band_gap_eV": 1.28, "magnetic_order": "none"}, "notes_on_the_results": {"notes": ["The gap with spin–orbit coupling is HSE06's, less the 0.10 eV that the coupling takes from the gap in r²SCAN on this structure."]}, "run_times": {"this_property": ["HSE06 single point with band energies (9 atoms, 81 k-points, bands at 6 k-points): 22 s on 16 vCPUs (AMD EPYC).", "r²SCAN single point, 2 runs (9 atoms): 5 s (4×4×4 k-mesh) and 9 s (192 k-points) on 4 vCPUs (AMD EPYC).", "r²SCAN single point with band energies, 2 runs (9 atoms, 4×4×4 k-mesh): 11 s (bands at 62 k-points) and 11 s (bands at 60 k-points) on 4 vCPUs (AMD EPYC).", "r²SCAN+SOC single point with band energies (9 atoms, 4×4×4 k-mesh, with a search for the band edges over many further k-points): 8 s on 16 vCPUs (AMD EPYC).", "Together these used 10 vCPU-minutes.", "Of these, the runs added for a study of the band edges with spin–orbit coupling (methods run: r²SCAN, r²SCAN+SOC) used 4.5 vCPU-minutes.", "A calculation may also rest on runs that weren't added for it."]}}